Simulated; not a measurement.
{"material": "amorphous Zn₇₅Sn₁₆Ge₉ oxide", "nominal_atomic_percent": {"Ge": 4.0, "O": 55.56, "Sn": 7.11, "Zn": 33.33}, "how_its_cells_were_made": "The learned potential PET-MAD-S 1.6 cooled 6 melts of about 99 atoms (starting temperature 2400 to 2600 K) at 53 to 58 K/ps, with its pressure corrected to DFT's, to 45% of their starting temperature, and then to 300 K in a few ps. VASP, in r²SCAN+rVV10 without spin, then relaxed each glass's atoms and volume at 0 K. Springs kept the hot anions from pairing. So fast a quench leaves more disorder than a real glass has, and the composition may really crystallise or unmix.", "cell": "Number 2 of 6. One cell's values scatter about the glass's.", "atoms_in_the_cell": {"Ge": 4, "O": 55, "Sn": 7, "Zn": 33}, "structure": {"method": "A learned potential's quench, last relaxed in r²SCAN+rVV10 by our DFT code.", "cubic_cell_side_angstrom": 10.657, "positions_angstrom": {"Ge": [[5.84, 6.71, 0.38], [7.28, 0.03, 6.56], [8.57, 9.42, 0.79], [8.59, 5.54, 1.51]], "O": [[3.66, 0.08, 0.52], [3.53, 2.78, 9.58], [2.26, 8.48, 2.6], [0.44, 3.14, 1.17], [3.08, 6.84, 5.48], [8.85, 5.03, 10.56], [1.53, 7.3, 7.96], [4.98, 8.22, 0.61], [7.54, 1.49, 7.53], [6.41, 2.05, 0.79], [7.76, 9.28, 2.37], [5.02, 5.24, 0.78], [8.98, 8.03, 10.49], [2.84, 1.37, 7.3], [7.68, 3.15, 5.22], [5.14, 4.82, 3.95], [7.95, 6.51, 4.4], [3.51, 1.83, 4.32], [2.13, 5.2, 0.52], [5.32, 0.48, 9.03], [6.49, 6.7, 9.42], [1.7, 0.48, 2.55], [5.15, 0.01, 2.71], [0.51, 4.65, 8.85], [9.17, 1.44, 3.06], [2.39, 3.79, 6.04], [3.65, 2.95, 1.59], [1.3, 0.94, 9.8], [7.22, 6.68, 1.55], [8.46, 4.63, 7.51], [2.33, 5.37, 3.27], [6.14, 5.52, 6.62], [3.22, 9.73, 5.19], [10.38, 2.35, 6.81], [9.07, 1.96, 9.91], [2.9, 9.54, 8.56], [10.16, 10.11, 1.07], [1.51, 7.97, 10.62], [4.99, 2.95, 6.58], [10.2, 10.05, 8.3], [0.56, 0.63, 5.01], [7.34, 10.3, 10.52], [5.16, 7.72, 3.87], [5.81, 0.03, 5.66], [3.52, 5.38, 8.59], [8.12, 4.17, 2.47], [8.98, 7.22, 7.63], [7.23, 9.38, 7.68], [4.73, 8.0, 7.26], [10.59, 5.71, 5.54], [6.41, 3.37, 9.05], [0.94, 8.73, 5.89], [10.37, 8.73, 3.5], [10.09, 6.25, 2.17], [8.67, 10.58, 5.49]], "Sn": [[3.25, 0.81, 9.21], [3.57, 1.18, 2.42], [1.85, 6.07, 9.46], [7.11, 1.54, 9.59], [2.82, 8.43, 6.8], [1.48, 9.76, 4.06], [6.84, 3.5, 7.05]], "Zn": [[1.81, 5.38, 5.2], [8.29, 5.95, 9.0], [3.24, 7.14, 3.51], [0.39, 8.2, 1.59], [8.74, 8.8, 8.7], [5.12, 3.45, 10.61], [4.98, 9.58, 4.28], [4.24, 1.08, 6.03], [5.09, 6.27, 8.12], [3.1, 8.84, 0.81], [7.94, 6.28, 6.32], [0.93, 4.9, 2.02], [5.4, 9.35, 8.38], [9.87, 6.88, 4.1], [10.44, 10.26, 6.45], [1.03, 9.53, 9.49], [3.96, 4.73, 2.34], [4.08, 3.56, 4.92], [2.17, 3.2, 0.21], [10.33, 4.27, 7.09], [1.55, 2.03, 5.96], [10.43, 1.38, 8.61], [6.95, 7.71, 3.23], [9.27, 1.99, 5.07], [0.09, 1.27, 1.68], [5.01, 6.38, 5.32], [3.43, 3.57, 7.75], [5.63, 10.24, 0.89], [9.02, 10.21, 3.55], [7.84, 2.28, 2.0], [7.08, 4.58, 4.06], [10.09, 3.6, 10.15], [0.02, 7.22, 6.81]]}}, "density": {"method": "The volume that VASP's r²SCAN+rVV10 gave after the learned potential's quench.", "known_error": "It was 4% from the measured density (root mean square) in 45 oxide glasses and dense films.", "g_per_cm3": 5.71}, "thermal_conductivity": {"method": "Calculated by the harmonic theory of Allen and Feldman, in r²SCAN+rVV10 without spin, by our plane-wave PAW DFT code. That relaxed the cell's atoms again at its volume, to 0.003 eV/Å, and found its force constants by perturbation theory, at 500 eV and Γ. They were interpolated to 4×4×4 wavevectors, with the long-ranged forces of the Born charges. A mode's diffusivity sums its couplings to the others by the heat flux, and we gave that sum's delta function a Gaussian's standard deviation of 0.97 meV, which is four spacings of the lower half of the modes. The modes have Bose–Einstein statistics, and the structure is frozen at every temperature. Anharmonicity, the long free paths of sound waves, any electrons' heat and a film's interfaces are left out.", "known_error": "It usually reads low, and it failed its check on films. For about 55 bulk oxide glasses at room temperature, it gave a median 0.8 of the measured value, and 0.65 to 1.1 for eight in ten. About a quarter of those were measured as diffusivities, which we multiplied by our own heat capacities. For 19 oxide and nitride films the median was 0.8 too, but that range was 0.5 to 1.6, and it predicted the changes between one laboratory's films no better than assuming none. In–Zn and In–Ga–Zn oxides read 0.45 to 0.75, and no oxide of Hf or Zr could be checked. Other temperatures are nearly unchecked, and the cold values can be much lower still, as Si₃N₄'s was at 100 K.", "at_300_k_w_per_m_k": 0.767, "along_x_y_and_z_at_300_k_w_per_m_k": [0.734, 0.745, 0.821], "by_temperature_w_per_m_k": {"100 K": 0.464, "150 K": 0.591, "200 K": 0.674, "250 K": 0.729, "300 K": 0.767, "400 K": 0.812, "500 K": 0.836, "600 K": 0.85}}, "dielectric_response": {"method": "Perturbation theory in r²SCAN+rVV10 by our DFT code, on a shifted 2×2×2 mesh, with the ions' part from the harmonic modes at Γ. One soft mode can dominate that part in a cell.", "known_error": "These weren't themselves checked against measurements. In 356 oxide cells both constants were a median 2% above those of a method in VASP, whose static constant erred by about 25% against measured oxides. That one was 1.6 to 1.8 times too high for five of nine films with much La or Zr, and only 0.4 to 0.6 of the four highest measured constants, those of Nb₂O₅, SrTa₂O₆, LaLuO₃ and a bismuth borate.", "electronic_dielectric_constant": 4.09, "static_dielectric_constant": 12.2, "mean_born_charges_e": {"Ge": 3.33, "O": -2.02, "Sn": 3.92, "Zn": 2.14}}, "run_times": ["r²SCAN+rVV10 relaxation, perturbation theory with a field and Allen–Feldman sums in our DFT code (99 atoms): 546 s on 16 vCPUs (AMD EPYC)."]}